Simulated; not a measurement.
{"subject": "A step of wet etching: the Si–Ge bond of Si(GeH₃)(OH)₂–GeH₃, attacked in water by peracetic acid, as an oxidant, with 3 further water molecules", "context": "The cluster is a free molecule that stands for one site of SiGe, with no lattice to hold it. The etchant is met in mixtures of HF, H₂O₂ and acetic acid. Clusters and etchants are crossed systematically, so this needn't be a workable etch, and one step's rate isn't a film's etch rate.", "cluster_smiles": "O[Si:1](O)([GeH3])[GeH3:2]", "etchant_smiles": "[OH:3][O:4]C(C)=O", "numbered_atoms": "1 is the centre, 2 leaves it, and 3 or an atom like it attacks, and parts from 4. Protons on N, O, S and halogens are free to move, so the names are of the starting forms.", "total_charge": 0, "method": {"search": "A learned potential (OrbMol-v2), with a correction for the solvent that we fitted to DFT, searched at random for the complexes, intermediates and saddles, with protons passing directly or by way of the other molecules. It kept only paths on which the named etchant breaks the named bond, though a water may bind the centre too, and which leave the cluster's other bonds whole. So an attack by another of the molecules, on another bond or on a capping group may be faster. Most of that search ran on a quicker network that we taught to copy the potential, which then refined the lowest. All structures are closed shells, so no path by way of radicals, or of the solid's own electrons and holes, was searched.", "structures_and_vibrations": "B3LYP-D4 in PySCF, in a C-PCM continuum of water with SMD's radii (but at least 2 Å for metals), then converged the lowest candidates, followed each saddle downhill to both its ends by relaxations in short steps, and gave the vibrations, by differences of its forces. Its basis is def2-SVP on H to F, and def2-TZVP on heavier atoms without the main groups' f functions, with diffuse functions on N, chalcogens and halogens. Every structure, vibration and energy here is from DFT or beyond. ", "energies": "Final energies are single points by PySCF, in the def2-TZVPD basis with density fitting, in SMD's continuum of water at 25 °C, with SMD18's radii for Br and I and at least 2 Å for each metal. Elements past Kr have def2's scalar-relativistic core potentials, and there is no other relativity, no spin–orbit coupling and no counterpoise correction. The second continuum is C-PCM, with 1.2 times the van der Waals radii (1.32 Å for H, and at least 2.4 Å for metals) and no surface tensions. The values in a vacuum are on the same structures. There most ions with two or more negative charges don't bind their last electrons, which only the basis holds in. CCSD(T) is a composite estimate of its basis limit in a vacuum, with ωB97M-V's solvation energy added: Hartree–Fock in quadruple zeta, MP2's correlation extrapolated from triple and quadruple zeta (both by PySCF), and Psi4's DLPNO-CCSD(T) less its local MP2 in triple zeta, with its normal cut-offs, but for a tight one on pairs and looser ones on triples. The bases are jun-cc-pV(n+d)Z for H, B to F and Al to Cl, cc-pwCVnZ for the d block, and aug-cc-pwCVnZ less its highest diffuse shell for the heavier p block, with core potentials from Cu on. The d block's outer cores and the heavier p block's d shells are correlated, and other cores are frozen. On 14 small reactions of ours, the local approximation was 0.014 eV (0.6% of their mean size) from canonical CCSD(T) on average, and at most 0.04 eV (3%), and bound every complex a little too weakly.", "charges_and_bond_orders": "Charges, Wiberg's bond orders (both in intrinsic atomic orbitals) and frontier levels are ωB97M-V's in SMD. Atoms are numbered by their lines in that point's own structure, and angles are in degrees.", "free_energies": "A free energy adds to each method's energy the zero-point and thermal terms of a rigid rotor and harmonic oscillator, with Grimme's free-rotor entropy for soft modes, at 1 mol/L. Each state is the lowest arrangement that was found for it, with no symmetry number or entropy of conformers, so values are for one bond. Changes of conformer and of hydrogen bonds, the moves of protons away from an intermediate's centre or within the reactants' and products' complexes, and a metal's uptake of water are all taken to be fast.", "barriers_and_rates": "The barrier is the largest rise in free energy along the path, from the separate reactants, their complex, or any intermediate that is reached before that rise's top. B3LYP-D4, with estimated thermal terms, judges which minima off the path are so reached. But where such a minimum seemed deep enough to raise the barrier, and its way in lay within about 30 kJ/mol of that top, ωB97M-V at 25 °C settles it for all methods. Every method's barrier is along the path that is lowest by ωB97M-V, which needn't be its own lowest. Rates are Eyring's, with no tunnelling or recrossing. The continuum is that of pure water at 25 °C at every temperature, which is a rough stand-in for a hot or concentrated bath, and its own entropy is counted in the energy. Bringing molecules together costs a gas's entropy here, so a barrier from the separate reactants probably grows too fast with temperature, by roughly 15 kJ/mol in 100 K, and these rates give no reliable activation energy."}, "known_errors": "These calculations missed their check against measurements, in every method. On 31 measured rates of molecules in water, ωB97M-V's barriers are 13 kJ/mol (17%) off on average, which is over a hundredfold in rate. It orders 49 of 53 clearly different pairs of molecules' rates rightly, but its differences are about as far off as the measured ones are large. Against 19 etch rates of Si, Ge and their compounds, each taken as one site's barrier, it's 27 kJ/mol (30%) off, and orders only 16 of 21 clear pairs rightly, so it doesn't predict selectivities. Its 22 activation energies are 30 kJ/mol (51%) too low on average. No molecule tested an oxidation, fluoride's attack on Si, or any bond of Si or Ge but Si–O, and nothing tested HfO₂, ZrO₂, a low-k film or any III–V compound but AlN. For bonds of Ge, ωB97M-V rightly makes SiGe slower than Si in TMAH, but with a barrier 40 kJ/mol (46%) too high. That of Ge in H₂O₂ is 57 (83%) too high, which wrongly makes it slower than Si there, though it really etches far faster. In our oxidations by peroxides, ωB97M-V is on average 14 kJ/mol (about 12% of the barrier) above CCSD(T) at 100 highest saddles whose O–O is over 1.7 Å, by up to 49, but on average level with it at 292 shorter ones. So a barrier with a long O–O is probably too high, and its choice between two mechanisms with unlike O–O lengths is unreliable. The products' complex is the lowest oxidised form that was found, which may lie further steps beyond the last saddle. In our own tests, three new searches in place of the one, with an earlier and less thorough way of following them up, moved 102 barriers by 4 kJ/mol (6%) on average, 13 of them by over 10, and by at most 26. Converging and vibrating the structures again in a triple-zeta basis on every atom moved 21 smaller cases' barriers by 1.2 kJ/mol (1.4%) on average, and by at most 4. The forces leave out the grid's response. Adding it, on a finer grid, moved 34 structures' free energies by 0.3 kJ/mol on average (0.4% of a typical barrier), and by at most 3.", "separate_reactants": {"about": "The zero of every level is the cluster alone at 1 mol/L, and the etchant together with its waters at 1 mol/L, each in the continuum.", "cluster": {"centre": "Si2", "centre's_charge": 1.14, "centre's_neighbours": [{"atoms": "Si2–Ge5", "group": "GeH₃, which leaves", "length_ang": 2.399, "bond_order": 0.91, "charge": 0.15}, {"atoms": "Si2–O1", "group": "OH", "length_ang": 1.664, "bond_order": 0.75, "charge": -0.91, "hydrogen_bonds_accepted": 0, "angle_from_the_leaving_atom": 110}, {"atoms": "Si2–O3", "group": "OH", "length_ang": 1.664, "bond_order": 0.75, "charge": -0.91, "hydrogen_bonds_accepted": 0, "angle_from_the_leaving_atom": 110}, {"atoms": "Si2–Ge4", "group": "GeH₃", "length_ang": 2.386, "bond_order": 0.94, "charge": 0.19, "angle_from_the_leaving_atom": 115}], "highest_filled_eV": -9.09, "lowest_empty_eV": 0.843}, "etchant_with_its_waters": {"molecules": "C₂H₄O₃ + 3 H₂O", "highest_filled_eV": -11.032}}, "mechanism": "oxidation in several steps", "lowest_path_found": [{"point": "the reactants' complex", "molecules": "Ge₂SiH₈O₂ + C₂H₄O₃ + 3 H₂O", "free_energy_at_25_C_kJ_per_mol": {"ωB97M-V": 15.3, "PBE0-D3(BJ)": 12.7, "r²SCAN-D4": 11.3, "LC-ωPBE-D3(BJ)": 16.6, "ωB97M-V in C-PCM": 18.3}, "energy_without_thermal_terms_by_ωB97M-V_kJ_per_mol": -48.3, "centre": "Si2", "centre's_charge": 1.11, "centre's_neighbours": [{"atoms": "Si2–Ge5", "group": "GeH₃, which leaves", "length_ang": 2.387, "bond_order": 0.94, "charge": 0.19}, {"atoms": "Si2–O1", "group": "OH", "length_ang": 1.651, "bond_order": 0.78, "charge": -0.92, "hydrogen_bonds_accepted": 0, "angle_from_the_leaving_atom": 106}, {"atoms": "Si2–O3", "group": "OH", "length_ang": 1.669, "bond_order": 0.73, "charge": -0.88, "hydrogen_bonds_accepted": 1, "angle_from_the_leaving_atom": 106}, {"atoms": "Si2–Ge4", "group": "GeH₃", "length_ang": 2.401, "bond_order": 0.91, "charge": 0.15, "angle_from_the_leaving_atom": 115}]}, {"point": "saddle 1", "what": "Between the two ends of its descents, Si2–O6 forms, H22 moves from O6 to O11 and H27 moves from O11 to O13.", "unstable_mode_per_cm": "278i", "that_mode_mostly_changes": ["O11–H27", "O13–H27"], "free_energy_at_25_C_kJ_per_mol": {"ωB97M-V": 73.5, "PBE0-D3(BJ)": 67.8, "r²SCAN-D4": 55.9, "LC-ωPBE-D3(BJ)": 74.7, "ωB97M-V in C-PCM": 85.2}, "energy_without_thermal_terms_by_ωB97M-V_kJ_per_mol": 12.5, "centre": "Si2", "centre's_charge": 1.15, "centre's_neighbours": [{"atoms": "Si2–Ge5", "group": "GeH₃, which leaves", "length_ang": 2.409, "bond_order": 0.88, "charge": 0.13}, {"atoms": "Si2–O1", "group": "OH", "length_ang": 1.678, "bond_order": 0.71, "charge": -0.87, "hydrogen_bonds_accepted": 1, "angle_from_the_leaving_atom": 118}, {"atoms": "Si2–O3", "group": "OH", "length_ang": 1.717, "bond_order": 0.62, "charge": -0.94, "hydrogen_bonds_accepted": 0, "angle_from_the_leaving_atom": 97}, {"atoms": "Si2–Ge4", "group": "GeH₃", "length_ang": 2.402, "bond_order": 0.9, "charge": 0.15, "angle_from_the_leaving_atom": 120}, {"atoms": "Si2–O6", "group": "O(O)", "length_ang": 2.222, "bond_order": 0.26, "charge": -0.53, "hydrogen_bonds_accepted": 1, "angle_from_the_leaving_atom": 78}], "other_changing_bonds": [{"atoms": "O6–H22", "length_ang": 1.556, "bond_order": 0.18}, {"atoms": "O11–H22", "length_ang": 1.025, "bond_order": 0.66}, {"atoms": "O11–H27", "length_ang": 1.283, "bond_order": 0.35}, {"atoms": "O13–H27", "length_ang": 1.144, "bond_order": 0.48}], "other_imaginary_modes_counted_as_real_per_cm": ["40i"]}, {"point": "intermediate 1", "what": "an adduct", "molecules": "Ge₂SiC₂H₁₁O₅⁻ + H₃O⁺ + 2 H₂O", "free_energy_at_25_C_kJ_per_mol": {"ωB97M-V": 68.8, "PBE0-D3(BJ)": 63.2, "r²SCAN-D4": 51.0, "LC-ωPBE-D3(BJ)": 72.5, "ωB97M-V in C-PCM": 77.0}, "energy_without_thermal_terms_by_ωB97M-V_kJ_per_mol": 2.4, "centre": "Si2", "centre's_charge": 1.18, "centre's_neighbours": [{"atoms": "Si2–Ge5", "group": "GeH₃, which leaves", "length_ang": 2.413, "bond_order": 0.88, "charge": 0.13}, {"atoms": "Si2–O1", "group": "OH", "length_ang": 1.769, "bond_order": 0.55, "charge": -0.89, "hydrogen_bonds_accepted": 1, "angle_from_the_leaving_atom": 92}, {"atoms": "Si2–O3", "group": "OH", "length_ang": 1.703, "bond_order": 0.67, "charge": -0.87, "hydrogen_bonds_accepted": 1, "angle_from_the_leaving_atom": 118}, {"atoms": "Si2–Ge4", "group": "GeH₃", "length_ang": 2.422, "bond_order": 0.84, "charge": 0.14, "angle_from_the_leaving_atom": 123}, {"atoms": "Si2–O6", "group": "O(O)", "length_ang": 1.885, "bond_order": 0.46, "charge": -0.55, "hydrogen_bonds_accepted": 0, "angle_from_the_leaving_atom": 91}]}, {"point": "saddle 2", "what": "Between the two ends of its descents, Ge5–O6 forms, Si2–Ge5 breaks and O6–O7 breaks.", "unstable_mode_per_cm": "202i", "that_mode_mostly_changes": ["O6–O7", "Ge5–O6"], "free_energy_at_25_C_kJ_per_mol": {"ωB97M-V": 70.3, "PBE0-D3(BJ)": 58.6, "r²SCAN-D4": 36.1, "LC-ωPBE-D3(BJ)": 85.7, "ωB97M-V in C-PCM": 84.3}, "energy_without_thermal_terms_by_ωB97M-V_kJ_per_mol": 7.3, "centre": "Si2", "centre's_charge": 1.31, "centre's_neighbours": [{"atoms": "Si2–Ge5", "group": "GeH₃, which leaves", "length_ang": 2.471, "bond_order": 0.75, "charge": 0.13}, {"atoms": "Si2–O1", "group": "OH", "length_ang": 1.714, "bond_order": 0.63, "charge": -0.85, "hydrogen_bonds_accepted": 1, "angle_from_the_leaving_atom": 122}, {"atoms": "Si2–O3", "group": "OH", "length_ang": 1.68, "bond_order": 0.71, "charge": -0.91, "hydrogen_bonds_accepted": 0, "angle_from_the_leaving_atom": 123}, {"atoms": "Si2–Ge4", "group": "GeH₃", "length_ang": 2.518, "bond_order": 0.73, "charge": -0.0, "angle_from_the_leaving_atom": 89}, {"atoms": "Si2–O6", "group": "O(O)", "length_ang": 1.766, "bond_order": 0.52, "charge": -0.55, "hydrogen_bonds_accepted": 0, "angle_from_the_leaving_atom": 76}], "other_changing_bonds": [{"atoms": "Ge5–O6", "length_ang": 2.671, "bond_order": 0.11}, {"atoms": "O6–O7", "length_ang": 1.546, "bond_order": 0.83}], "other_imaginary_modes_counted_as_real_per_cm": ["47i"]}, {"point": "the products' complex", "molecules": "Ge₂SiH₈O₃ + C₂H₄O₂ + 3 H₂O", "free_energy_at_25_C_kJ_per_mol": {"ωB97M-V": -458.2, "PBE0-D3(BJ)": -440.9, "r²SCAN-D4": -447.3, "LC-ωPBE-D3(BJ)": -452.8, "ωB97M-V in C-PCM": -450.6}, "energy_without_thermal_terms_by_ωB97M-V_kJ_per_mol": -528.0, "centre": "Si2", "centre's_charge": 1.54, "centre's_neighbours": [{"atoms": "Si2–Ge5", "group": "GeH₃(O), which leaves", "length_ang": 3.188, "bond_order": 0, "charge": 0.82}, {"atoms": "Si2–O1", "group": "OH", "length_ang": 1.639, "bond_order": 0.79, "charge": -0.93, "hydrogen_bonds_accepted": 0}, {"atoms": "Si2–O3", "group": "OH", "length_ang": 1.649, "bond_order": 0.76, "charge": -0.92, "hydrogen_bonds_accepted": 0}, {"atoms": "Si2–Ge4", "group": "GeH₃", "length_ang": 2.378, "bond_order": 0.9, "charge": 0.15}, {"atoms": "Si2–O6", "group": "O(Ge)", "length_ang": 1.648, "bond_order": 0.73, "charge": -0.97, "hydrogen_bonds_accepted": 1}]}], "barrier": {"at_25_C_kJ_per_mol": {"ωB97M-V": 73.5, "PBE0-D3(BJ)": 67.8, "r²SCAN-D4": 55.9, "LC-ωPBE-D3(BJ)": 85.7, "ωB97M-V in C-PCM": 85.2}, "range_over_the_methods_kJ_per_mol": 29.8, "that_range_as_percent_of_ωB97M-V's_barrier": 41, "by_ωB97M-V_it_runs": "from the separate reactants to saddle 1", "its_parts_by_ωB97M-V_kJ_per_mol": {"energy_in_a_vacuum": 24.3, "the_continuum": -11.8, "zero_point_energy": 0.9, "thermal_enthalpy": -4.0, "minus_T_times_entropy": 64.1}, "the_same_rise_by_the_structures'_B3LYP-D4_kJ_per_mol": 68.0}, "rates": [{"celsius": 25, "barrier_by_ωB97M-V_kJ_per_mol": 73.5, "log10_of_the_rate_per_second_with_1_mol_per_L_of_etchant": {"ωB97M-V": -0.1, "PBE0-D3(BJ)": 0.9, "r²SCAN-D4": 3.0, "LC-ωPBE-D3(BJ)": -2.2, "ωB97M-V in C-PCM": -2.1}, "log10_of_the_dilute_rate_constant_from_the_separate_reactants_by_ωB97M-V_L_per_mol_s": -0.1}, {"celsius": 80, "barrier_by_ωB97M-V_kJ_per_mol": 85.7, "log10_of_the_rate_per_second_with_1_mol_per_L_of_etchant": {"ωB97M-V": 0.2, "PBE0-D3(BJ)": 1.0, "r²SCAN-D4": 2.8, "LC-ωPBE-D3(BJ)": -1.5, "ωB97M-V in C-PCM": -1.5}}], "net_reaction": {"about": "That bond's reaction with the neutral reagent, between separate molecules in the continuum with no explicit water, each at 1 mol/L but for water, which is pure. The path's own products may differ from these, as by taking up water. Against eight measured equilibria, ωB97M-V's net reactions are 28 kJ/mol (109%) too favourable for the four in which HF replaces a borate's OH, and 6 (47%) off on average for the rest.", "smiles": "CC(=O)OO + O[Si](O)([GeH3])[GeH3] >> CC(=O)O + O[Si](O)([GeH3])[O][GeH3]", "free_energy_at_25_C_kJ_per_mol": {"ωB97M-V": -473.5, "PBE0-D3(BJ)": -450.2, "r²SCAN-D4": -455.8, "LC-ωPBE-D3(BJ)": -467.8, "CCSD(T)": -477.5, "ωB97M-V in C-PCM": -468.7}, "energy_without_thermal_terms_by_ωB97M-V_kJ_per_mol": -479.8}, "other_saddles_or_held_points": {"about": "These are the structures' own B3LYP-D4 energies, with no thermal terms, above the reactants' complex. None is on the paths above.", "list": [{"between": ["the reactants' complex", "the products' complex"], "is_a_saddle": true, "energy_kJ_per_mol": 85.6, "changing_bonds_ang": ["Si–Ge 2.50", "Si–O 1.82", "Ge–O 2.64", "O–O 1.61", "O–H 1.56", "O–H 1.03"]}]}, "starts_in_the_search": 7232, "series": ["Si–GeH₃, with OH or GeH₃ on the centre, in which what changes is the number of GeH₃ groups on the centre", "Si(GeH₃)–GeH₃, with H or OH on the centre, in which what changes is the number of OH groups on the centre", "Si(GeH₃)–GeH₃, with OH or F on the centre, in which what changes is the number of F groups on the centre", "M(OH)₂ with two M′H₃ groups, one of which leaves, in which what changes is the elements M and M′", "Si(GeH₃)(OH)₂–GeH₃ with each etchant"], "structures_ang": {"the separate cluster": ["O -1.335 -1.035 1.150", "Si -0.541 0.064 0.185", "O -1.574 1.255 -0.349", "Ge 1.015 1.164 1.622", "Ge 0.428 -1.064 -1.697", "H -1.884 -1.717 0.731", "H -2.167 1.060 -1.092", "H 0.290 1.842 2.804", "H 2.030 0.153 2.190", "H 1.793 2.245 0.845", "H 1.190 -0.071 -2.600", "H 1.421 -2.152 -1.238", "H -0.665 -1.744 -2.552"], "the reactants' complex": ["O 0.237 -0.810 -1.087", "Si 1.268 0.440 -0.769", "O 0.744 1.359 0.521", "Ge 3.434 -0.439 -0.219", "Ge 1.213 1.865 -2.683", "O -1.814 1.944 0.712", "O -2.178 1.440 -0.575", "C -2.679 0.183 -0.540", "C -3.103 -0.243 -1.911", "O -2.785 -0.472 0.476", "O 1.134 0.364 2.932", "O -1.088 -1.181 2.578", "O 0.355 -2.728 0.803", "H 0.247 -1.564 -0.436", "H 0.953 1.029 1.448", "H 3.320 -1.548 0.853", "H 4.376 0.653 0.332", "H 4.110 -1.062 -1.459", "H 1.706 1.113 -3.937", "H 2.126 3.091 -2.476", "H -0.217 2.373 -2.963", "H -0.817 1.793 0.690", "H -2.807 -1.290 -2.061", "H -4.203 -0.182 -1.959", "H -2.671 0.397 -2.690", "H 0.309 -0.179 2.948", "H 1.026 1.022 3.636", "H -1.722 -0.802 1.932", "H -1.626 -1.564 3.287", "H 1.283 -2.732 1.087", "H -0.131 -2.269 1.529"], "saddle 1": ["O 0.006 1.614 -0.015", "Si -0.686 0.685 -1.229", "O -1.592 2.006 -1.848", "Ge 0.691 0.147 -3.122", "Ge -2.549 -0.734 -0.666", "O 0.338 -1.035 -0.265", "O 1.740 -1.322 -0.490", "C 2.596 -0.548 0.179", "C 4.019 -0.942 -0.079", "O 2.250 0.376 0.904", "O -0.125 -1.425 2.243", "O -1.669 2.276 1.994", "O -2.018 -0.077 2.943", "H 0.743 1.156 0.450", "H -2.130 1.809 -2.629", "H 2.160 0.593 -2.926", "H 0.722 -1.363 -3.447", "H 0.187 0.868 -4.398", "H -3.168 -1.273 -1.981", "H -3.659 0.112 0.009", "H -2.308 -1.960 0.239", "H 0.071 -1.270 1.250", "H 4.092 -1.835 -0.711", "H 4.513 -1.120 0.887", "H 4.525 -0.096 -0.569", "H 0.665 -1.124 2.721", "H -1.125 -0.705 2.602", "H -1.064 2.118 1.222", "H -2.476 2.659 1.618", "H -2.824 -0.463 2.558", "H -1.926 0.874 2.558"], "intermediate 1": ["O -1.513 1.231 1.241", "Si -0.040 1.270 0.261", "O 0.783 0.222 1.322", "Ge 0.238 3.658 0.553", "Ge -1.189 0.317 -1.635", "O 1.517 1.519 -0.770", "O 1.923 0.379 -1.602", "C 2.855 -0.405 -1.049", "C 3.325 -1.455 -2.011", "O 3.262 -0.269 0.094", "O -0.010 -2.257 1.840", "O -3.437 -0.549 1.199", "O -2.163 -2.596 0.613", "H -1.397 1.519 2.160", "H 1.732 0.131 1.101", "H -0.708 4.428 -0.405", "H -0.196 4.070 1.985", "H 1.647 4.260 0.336", "H -2.726 0.499 -1.579", "H -0.736 0.932 -2.982", "H -0.960 -1.212 -1.778", "H -1.950 -2.569 -0.337", "H 2.699 -1.501 -2.910", "H 3.333 -2.427 -1.497", "H 4.360 -1.212 -2.300", "H 0.273 -1.309 1.686", "H -4.060 -0.292 0.501", "H -2.751 -1.726 0.828", "H -2.724 0.165 1.204", "H -0.136 -2.347 2.798", "H -1.250 -2.474 1.135"], "saddle 2": ["O -0.600 1.163 0.602", "Si -0.796 0.597 -1.004", "O -2.378 0.688 -1.561", "Ge -0.008 2.745 -2.056", "Ge 0.987 -0.619 -2.206", "O -0.977 -1.070 -0.453", "O -2.191 -1.303 0.475", "C -1.931 -2.147 1.458", "C -3.144 -2.387 2.318", "O -0.848 -2.685 1.657", "O 3.233 1.770 0.200", "O 1.756 -2.057 1.267", "O 1.620 0.433 1.713", "H -0.636 2.126 0.716", "H -2.644 1.536 -1.946", "H 1.395 3.195 -1.535", "H 0.186 2.675 -3.600", "H -0.899 4.009 -1.840", "H 0.517 -0.800 -3.674", "H 1.486 -2.011 -1.739", "H 2.244 0.287 -2.276", "H 0.799 -2.308 1.295", "H -3.387 -3.459 2.278", "H -4.009 -1.796 1.994", "H -2.883 -2.135 3.357", "H 3.676 2.499 0.664", "H 2.665 2.203 -0.464", "H 2.031 -2.212 0.349", "H 1.726 -0.585 1.521", "H 2.301 0.944 1.148", "H 0.710 0.703 1.342"], "the products' complex": ["O -1.896 -2.076 0.117", "Si -1.361 -0.935 1.163", "O 0.253 -1.081 1.469", "Ge -2.522 -1.237 3.217", "Ge -1.309 2.252 1.088", "O -1.640 0.546 0.498", "O 1.986 0.182 -0.283", "C 2.080 1.338 -0.713", "C 3.128 2.297 -0.234", "O 1.259 1.834 -1.606", "O -0.641 -2.216 -2.283", "O 1.994 -2.195 -1.753", "O -0.875 0.523 -2.184", "H -1.460 -2.179 -0.769", "H 0.873 -0.627 0.857", "H -2.226 -2.620 3.836", "H -2.103 -0.163 4.242", "H -4.047 -1.126 3.015", "H 0.163 2.301 1.517", "H -1.611 3.120 -0.137", "H -2.275 2.494 2.256", "H -1.299 0.550 -1.297", "H 3.962 1.756 0.228", "H 2.662 2.949 0.524", "H 3.480 2.936 -1.055", "H -0.897 -2.835 -2.983", "H 0.336 -2.333 -2.137", "H 2.293 -2.871 -1.126", "H 2.005 -1.355 -1.244", "H -0.790 -0.440 -2.376", "H 0.477 1.211 -1.844"]}, "run_times": ["search by a learned potential (OrbMol-v2) plus a model of solvation (31 atoms): 646 s on 32 vCPUs (AMD EPYC).", "convergence of saddles, with the descents to their ends, by B3LYP-D4 in C-PCM water, in PySCF, 3 runs (31 atoms): 1,030 to 1,816 s each on 16 vCPUs (AMD EPYC).", "relaxation of the lowest candidates by B3LYP-D4 in C-PCM water, in PySCF, 3 runs (31 atoms): 634 to 888 s each on 16 vCPUs (AMD EPYC, Intel Xeon).", "vibrations by B3LYP-D4 in C-PCM water, in PySCF, 5 runs (31 atoms): 934 to 1,132 s each on 32 vCPUs (AMD EPYC, Intel Xeon).", "search by a learned potential (OrbMol-v2) plus a model of solvation, 3 runs (13 to 18 atoms): 92 to 634 s each on 16 vCPUs (AMD EPYC, Intel Xeon).", "relaxation of the lowest candidates by B3LYP-D4 in C-PCM water, in PySCF, 5 runs (8 to 18 atoms): 30 to 246 s each on 4 vCPUs (AMD EPYC).", "vibrations by B3LYP-D4 in C-PCM water, in PySCF, 3 runs (13 to 18 atoms): 135 to 293 s each on 16 vCPUs (AMD EPYC, Intel Xeon).", "search by a learned potential (OrbMol-v2) plus a model of solvation, 2 runs (8 to 9 atoms): 22 to 279 s each on 4 vCPUs (AMD EPYC).", "vibrations by B3LYP-D4 in C-PCM water, in PySCF, 2 runs (8 to 9 atoms): 50 to 58 s each on 4 vCPUs (AMD EPYC).", "def2-TZVPD single points in PySCF, in four functionals in SMD water, and in ωB97M-V also in C-PCM and a vacuum, 5 runs (31 atoms): 877 to 1,679 s each on 8 vCPUs (AMD EPYC, Intel Xeon).", "def2-TZVPD single points in PySCF, in four functionals in SMD water, and in ωB97M-V also in C-PCM and a vacuum, 5 runs (8 to 18 atoms): 44 to 325 s each on 4 vCPUs (AMD EPYC, Intel Xeon)."]}